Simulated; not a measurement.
{"property": "migration barrier, by several methods", "host": "ZnO", "host_structure": "wurtzite", "defect": "interstitial Au", "charge": 1, "unpaired_electrons": 0, "definition": "The highest point of the lowest path that was found on which the guest can travel without end in at least one direction, counted from the defect's lowest form (a form is a relaxed local minimum), at a fixed charge and spin. As for diffusion in equilibrium, the path needn't pass through that form, though a guest that starts there has to get out of it first. The guest may take a host atom's site while that atom stays beside it (within 3.3 Å for the lowest form, unless the path has a lower one, and about 4.7 Å on the way, or 0.3 Å more in the larger cell). It leaves out the energy to form the defect, and any trapping at others. That path is r²SCAN's, for travel in all three dimensions. A rough first look in r²SCAN tried the charges +3, +1 and −1, and set aside +3, for which it had no lowest form that held its carriers. This one was taken as the lowest of the rest over part of the gap. It needn't be the stable one at a given Fermi level.", "in_every_method": "The structures are r²SCAN's, in fixed supercells on the host's r²SCAN lattice, and the other methods' values are at those. A method shares the doubts of those that it builds on. There is no zero-point, thermal or spin–orbit term, and the two functionals have no added dispersion term. The values are for supercells with no spin polarisation, and a state with opposite moments on two parts of the defect can be lower. A charged cell has a uniform background, and no correction, which would nearly cancel in a barrier.", "check_against_measurements": "The only measured barriers of interstitials in oxides were of H, Li and He in TiO₂, SnO₂ and In₂O₃. The methods agreed far better with each other than with those. The search can miss a lower form or path, which no later method would mend, and a measured barrier can include trapping or be along a harder direction.", "methods": [{"method": "r²SCAN", "program": "dft", "how": "Plane-wave PAW DFT, on the host's r²SCAN lattice, with the supercell fixed and all atoms free. Forms were relaxed from many starts and joined by climbing-image elastic bands, in r²SCAN at 420 eV, in 96 sites with one mean-value k-point. The search then went on from its low forms and hops in 300 sites with one mean-value k-point. In all it took 82 relaxations and 52 bands in r²SCAN. r²SCAN's barrier is from single points on the deciding structures, at 520 eV with 2×2×2 k-points. Those runs were made earlier, and aren't among the times below.", "known_error": "It missed 5 measured barriers in oxides by 0.42 eV on average (at worst 1.16 too low).", "barrier_eV": 1.05}, {"method": "HSE06", "program": "dft", "how": "r²SCAN's value, plus the change from r²SCAN to HSE06 in self-consistent single points, in 96 sites at 520 eV with one mean-value k-point.", "known_error": "It missed 5 measured barriers in oxides by 0.44 eV on average (at worst 1.17 too low).", "barrier_eV": 1.12}, {"method": "RPA+ on r²SCAN's orbitals", "program": "dft", "how": "r²SCAN's value, plus the change from r²SCAN to exact exchange with random-phase correlation and a local short-range correction, evaluated once on r²SCAN's orbitals. That is for the whole cell of 96 sites at 500 eV, without the cores' correlation, at the one k-point (½, ½, 0).", "known_error": "It missed 5 measured barriers in oxides by 0.47 eV on average (at worst 1.16 too low). Another k-point moved its change by up to 0.24 eV in a test with a small gap, and by 0.03 or less in four others.", "barrier_eV": 1.09, "each_run_with_its_scf": ["29.1 minutes on 32 vCPUs, with 29 GiB", "31.8 minutes on 32 vCPUs, with 29 GiB"]}, {"method": "RPA+ on HSE06's orbitals", "program": "dft", "how": "HSE06's value, plus the change from HSE06 to exact exchange with random-phase correlation and a local short-range correction, evaluated once on HSE06's orbitals. That is for the whole cell of 96 sites at 500 eV, without the cores' correlation, at the one k-point (½, ½, 0).", "known_error": "It missed 5 measured barriers in oxides by 0.47 eV on average (at worst 1.16 too low). Other k-points moved its change by up to 0.05 eV in five hops in Si and Ge.", "barrier_eV": 1.1, "each_run_with_its_scf": ["39.8 minutes on 32 vCPUs, with 38 GiB", "40.2 minutes on 32 vCPUs, with 37 GiB"]}, {"method": "CCSD(T) embedded in RPA+", "program": "dft", "how": "The value in RPA+ on HSE06's orbitals, plus the change when coupled cluster with singles, doubles and perturbative triples replaces it for 80 electrons on and around 1 Au, 4 O and 3 Zn, in the same cell and at the same k-point. It keeps about 8 to 11 virtual natural orbitals for each occupied one, with an MP2 correction for more. The rest of the crystal stays in RPA+.", "known_error": "It missed 5 measured barriers in oxides by 0.46 eV on average (at worst 1.13 too low). A larger region or more virtual orbitals moved it by up to 0.03 eV in five simple closed-shell hops.", "barrier_eV": 1.14, "each_run_with_its_scf_and_rpa": ["104.6 minutes on 60 vCPUs, with 53 GiB", "112.1 minutes on 60 vCPUs, with 53 GiB"]}], "warnings_in_those_runs": {"correlation_precision": "With these settings, the correlated method runs partly below double precision."}, "structures": {"about": "r²SCAN's places in the smaller cell, in Å, of the atoms near the change, at the minimum and then at the saddle, where like atoms are paired by nearness. The saddle needn't lie beside the minimum, so the arrows needn't show a single hop, and an atom's periodic image may be nearer to the guest than the place that is shown. A star marks CCSD(T)'s region.", "unit_cell_ang": [[3.235, 0.0, 0.0], [-1.618, 2.802, 0.0], [0.0, 0.0, 5.211]], "supercell_ang": [[0.0, 0.0, 10.422], [0.0, 11.207, 0.0], [-9.705, -5.603, 0.0]], "atoms": ["Au* 0.00 0.00 0.00 → 0.26 0.40 0.60", "O* -0.73 0.42 1.81 → -1.44 0.85 1.46", "Zn* -1.30 0.75 -1.90 → -0.78 0.41 -1.64", "O* -2.56 -0.61 -1.69 → -2.39 -0.59 -1.58", "O* -0.75 2.52 -1.69 → -0.70 2.34 -1.59", "Zn* -2.40 -0.59 1.92 → -2.54 -0.62 1.90", "Zn* -0.69 2.38 1.92 → -0.80 2.60 1.97", "O* 1.10 -0.63 -1.58 → 1.01 -0.56 -1.55", "O -0.78 0.45 -3.93 → -0.70 0.40 -3.97", "Zn 1.19 -0.69 2.12 → 1.50 -0.97 2.20", "O 2.61 0.35 1.23 → 2.62 0.31 1.14", "Zn -0.72 0.41 4.35 → -0.72 0.42 4.34", "Zn -0.68 2.50 -3.73 → -0.69 2.38 -3.60", "Zn -2.51 -0.67 -3.73 → -2.42 -0.60 -3.60", "O -3.93 0.37 1.16 → -4.09 0.35 1.15", "O -2.28 3.22 1.16 → -2.39 3.39 1.14", "Zn -3.89 2.25 1.76 → -3.85 2.21 1.73", "Zn 0.98 -2.49 -0.78 → 0.96 -2.40 -0.81", "Zn 2.64 0.40 -0.78 → 2.66 0.39 -0.91", "Zn 0.92 -0.53 -3.55 → 1.00 -0.57 -3.58", "O -2.36 -0.57 3.92 → -2.34 -0.57 3.88", "O -0.69 2.33 3.92 → -0.68 2.33 3.92", "O 1.00 -2.44 1.23 → 1.03 -2.51 1.18", "O 0.96 -0.55 4.01 → 0.97 -0.57 3.97", "O 0.92 3.18 1.16 → 0.90 3.24 1.19", "Zn -4.03 0.38 -0.80 → -3.93 0.37 -0.80", "Zn -2.34 3.30 -0.80 → -2.29 3.21 -0.81", "O -3.88 2.24 -1.43 → -3.89 2.24 -1.43", "Zn 2.55 2.24 1.77 → 2.50 2.23 1.77", "Zn 0.90 3.17 -0.82 → 0.90 3.18 -0.80", "O -2.30 -2.39 1.16 → -2.32 -2.40 1.17", "Zn -2.29 -2.36 -0.82 → -2.31 -2.39 -0.81"]}, "run_times": ["r²SCAN single point, in the DFT code, 2 runs (97 atoms): 12 to 13 s each on 16 vCPUs (AMD EPYC).", "HSE06 single point, in the DFT code, 2 runs (97 atoms): 64 to 65 s each on 16 vCPUs (AMD EPYC).", "RPA+ single point on r²SCAN's orbitals, in the DFT code, 2 runs (97 atoms): 1,744 to 1,911 s each on 32 vCPUs (AMD EPYC).", "RPA+ single point on HSE06's orbitals, in the DFT code, 2 runs (97 atoms): 2,389 to 2,416 s each on 32 vCPUs (AMD EPYC).", "CCSD(T) within RPA+ single point on HSE06's orbitals, in the DFT code, 2 runs (97 atoms): 6,277 to 6,725 s each on 60 vCPUs (Intel Xeon)."]}